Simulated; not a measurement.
{"formula": "Ag6TaNbS8", "space_group": "P-4m2", "property": "spin–orbit splittings at the band edges", "method": {"name": "r²SCAN with spin–orbit coupling", "program": "dft", "known_error": "In our tests on 11 semiconductors with no atom heavier than tellurium, r²SCAN's split-off energies were typically 5% under the measured ones (in Carrier and Wei, arXiv:cond-mat/0403409), while its gaps are usually too narrow, and its spin splittings have had only one test against measurement (Sakano et al., arXiv:1205.3005)."}, "notes": ["The bands, and so the gap, were made self-consistent with spin–orbit coupling, with no atom moved.", "The remaining notes are on the crystal's structure and ground state.", "r²SCAN+rVV10 puts Cu's and Ag's filled d levels too high, so such a compound's gap is typically 0.6 to 1.1 eV too narrow, and can close."], "structure": {"cell": {"a": 8.489, "c": 6}, "sites": [["Ag", "1a", 0, 0, 0], ["Ag", "1b", 0.5, 0.5, 0], ["Ag", "4i", 0.2488, 0.2488, 0.5], ["Ta", "1c", 0.5, 0.5, 0.5], ["Nb", "1d", 0, 0, 0.5], ["S", "4j", 0.2253, 0, 0.2743], ["S", "4k", 0.2756, 0.5, 0.2762]], "relaxed_in": "r²SCAN+rVV10", "starting_structure": "a guess, made by putting other elements into another crystal's structure, and relaxing or resizing it with learned potentials"}, "values": {"r²SCAN_gap_without_the_coupling_eV": 1.91, "r²SCAN_gap_with_the_coupling_eV": 1.86, "valence_top_at": "Z", "conduction_bottom_at": "M", "valence_split_off_energy_eV": 0.072, "valence_spin_splitting_meV": 0, "valence_spin_splitting_coefficient_α_eV_Å": "under 0.05", "conduction_spin_splitting_meV": 0, "conduction_spin_splitting_coefficient_α_eV_Å": "under 0.05"}, "ground_state": {"method": "r²SCAN+rVV10", "program": "dft", "energy_above_hull_meV_per_atom": 37, "magnetic_order": "none"}, "notes_on_the_results": {"notes": ["Without the coupling, the valence edge at Z has three levels within 1.3 meV. With it, the second pair of levels there lies 72 meV lower than the first, and the third 73 meV lower. That fits one threefold level which the crystal field has split, with a split-off energy of 72 meV, though the levels' orbitals weren't examined. The coupling has the reverse of its sign in p orbitals, so papers often give this energy a minus sign.", "Without the coupling, the conduction edge isn't a threefold level that lies clear of the other bands, so it gets no split-off energy.", "Spins at the valence edge: the band's two branches lie within 1 meV of each other. Near Z they have no splitting that is linear in k, or one with a coefficient under 0.05 eV Å.", "Spins at the conduction edge: the band's two branches lie within 1 meV of each other. Near M they have no splitting that is linear in k, or one with a coefficient under 0.05 eV Å. The fit gives about 0.024, which is too small to be resolved here."]}, "run_times": {"this_property": ["r²SCAN single point, 2 runs (16 atoms): 13 s (24 k-points) and 25 s (90 k-points) on 4 vCPUs (AMD EPYC).", "r²SCAN single point with band energies, 2 runs (16 atoms, 24 k-points): 16 s (bands at 32 k-points) and 20 s (bands at 60 k-points) on 16 vCPUs (AMD EPYC).", "r²SCAN single point with band energies (16 atoms, 24 k-points, bands at 21 k-points): 29 s on 4 vCPUs (AMD EPYC).", "r²SCAN+SOC single point with band energies (16 atoms, 24 k-points, with a search for the band edges over many further k-points): 93 s on 16 vCPUs (AMD EPYC).", "Together these used 39 vCPU-minutes."]}}